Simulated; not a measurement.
{"formula": "K2SnF4", "space_group": "Fdd2", "property": "relaxed structure and formation energy", "method": {"name": "r²SCAN", "program": "dft", "known_error": "On oxides and halides in our tests, it missed measured formation enthalpies by 0.07 eV per atom and volumes by 1% on average. Its competing phases and elements may have used any of our builds. Put on one zero, their energies agreed within 0.13 meV per atom in nine of ten, but about one magnetic run in fifty ended in another state."}, "notes": ["The values with spin–orbit coupling rest on a further run, with no atom moved. All the others leave it out.", "The hull is built from a list of measured and predicted phases of these elements, in the same method. Most of those were relaxed by a learned potential and then loosely by DFT, which in a few left the potential's cell as it was.", "A label such as F1 counts that element's sites, in the structure's order.", "The formation energy is relative to bcc K, grey Sn and F₂ molecules.", "Our list of phases has no other structure of this formula, so none was compared.", "The gap of a halide in r²SCAN is typically 25 to 35% too narrow, by our tests."], "values": {"formation_energy_eV_per_atom": -2.715, "energy_above_hull_meV_per_atom": 58, "cohesive_energy_eV_per_atom": 3.93, "band_gap_eV": 3.75, "gap_is_direct": false, "least_direct_gap_eV": 4.22, "density_g_per_cm3": 3.17, "volume_Å3_per_atom": 20.41, "magnetic_order": "none", "formation_energy_with_spin_orbit_eV_per_atom": -2.711, "band_gap_with_spin_orbit_eV": 3.74, "least_direct_gap_with_spin_orbit_eV": 4.19, "dimensions_of_bonding": 3, "is_polar": true, "nearest_neighbours_Å": {"Sn–F": 2.1, "K–F": 2.59}, "neighbours": {"K": "5 F at 2.59 to 2.73 Å", "Sn": "4 F (2 at 2.10 and 2 at 2.21 Å) [SnF₄, all to one side, with angles of 82, 83, 87 and 159°]", "F1": "1 Sn at 2.21 Å and 2 K at 2.59 and 2.63 Å", "F2": "1 Sn at 2.10 Å and 3 K (1 at 2.61, 1 at 2.62 and 1 at 2.73 Å)"}, "shortest_distances_of_other_pairs_Å": {"K–K": 3.68, "K–Sn": 3.74}, "lowest_mixture_of_other_formulas": [{"formula": "KSnF3", "space_group": "P-1", "share_of_atoms": 0.714, "formation_energy_eV_per_atom": -2.711, "structure_is_from": "the Materials Project"}, {"formula": "KF", "space_group": "Fm-3m", "share_of_atoms": 0.286, "formation_energy_eV_per_atom": -2.929, "structure_is_from": "the Materials Project"}], "energy_above_that_mixture_meV_per_atom": 58}, "structure": {"cell": {"a": 12.286, "b": 14.219, "c": 6.543}, "sites": [["K", "16b", 0.0581, 0.2186, 0], ["Sn", "8a", 0, 0, 0.3107], ["F", "16b", 0.0761, 0.3622, 0.7491], ["F", "16b", 0.1065, 0.0426, 0.0779]], "relaxed_in": "r²SCAN", "before_relaxation": {"source": "a calculated one from the Alexandria database", "space_group": "Fdd2", "cell": {"a": 12.34, "b": 13.982, "c": 7.07}, "sites": [["K", "16b", 0.0499, 0.2296, 0], ["Sn", "8a", 0, 0, 0.2776], ["F", "16b", 0.0899, 0.3577, 0.735], ["F", "16b", 0.1076, 0.0502, 0.0562]]}}, "notes_on_the_results": {"notes": ["DFT reaches this structure both by itself and after a learned potential has taken the relaxation's first steps. No distortion of lower symmetry was looked for, except any that an order of spins or orbitals brings, so the crystal may be unstable against one.", "No moments survive from a start with parallel spins.", "The band gap is indirect, from Γ to a point near k = (1, 1, 0.07). The least direct gap lies at a point near k = (0.28, 0.08, 0.43). Here k is in the reciprocal axes of the conventional cell."]}, "run_times": {"relaxation_and_ground_state": ["The learned potential PET-MAD, first guess at the structure, which DFT may not use (14 atoms): 14 s on 4 vCPUs (AMD EPYC).", "r²SCAN single point, 4 runs (14 atoms): from 12 s (3×3×3 k-mesh) to 51 s (160 k-points) on 4 vCPUs (Intel Xeon), summing to 2.2 min.", "r²SCAN relaxation, 3 runs (14 atoms): from 15 s (3×3×3 k-mesh, 2 steps) to 36 s (3×3×3 k-mesh, 7 steps) on 4 vCPUs (Intel Xeon), summing to 75 s.", "r²SCAN single point with band energies (14 atoms, 32 k-points, bands at 59 k-points): 12 s on 16 vCPUs (Intel Xeon).", "r²SCAN single point with band energies, 2 runs (14 atoms, 32 k-points): 26 s (bands at 15 k-points) and 28 s (bands at 18 k-points) on 4 vCPUs (Intel Xeon).", "r²SCAN+SOC single point with band energies (14 atoms, 3×3×3 k-mesh, bands at 12 k-points): 14 s on 16 vCPUs (Intel Xeon).", "Together these used 25 vCPU-minutes."]}}